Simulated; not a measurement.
{"formula": "BaZnP2O7", "space_group": "P-1", "property": "point defect", "of": {"defect": "Fe on Zn's site"}, "method": {"name": "r²SCAN supercell at one k-point, searched from several starting structures in PBEsol, corrected for its size, and set against HSE06's band edges", "program": "VASP 6.6.1, with our DFT code for the band edges and the permittivity, and pydefect 0.10.1 for the correction", "known_error": "Twenty-nine levels of Ti to Cu, nearly all in tetrahedral semiconductors, were 0.2 eV from measured ones on average, but both in gaps of over 3.5 eV were 0.8 too high; formation energies were 0.5 eV off for Schottky and Frenkel pairs, nearly all in halides, and a like calculation of neutral oxygen vacancies was 0.8 eV off."}, "notes": ["Charges from +2 to −4 were calculated, in a supercell of 88 atoms whose images lie 10.3 Å apart. There, at one mean-value k-point, away from Γ, VASP relaxed 42 defect structures with PBEsol, and then, with r²SCAN, the best at each charge that the defect held. A relaxation stops, often at its first step in the second functional, once it is predicted to gain under 4 meV more in the first or 8 meV in the second, and that gain is counted. One that runs out of steps may have up to 50 meV left. The size correction (after Kumagai and Oba) uses a static permittivity of 7.0 to 10.5 by axis.", "An electron that might trap itself beside it wasn't sought. Only the nearest neighbours are listed, so longer bonds may be left out.", "The remaining notes are on the crystal's structure and ground state.", "The gap in r²SCAN is typically 20 to 30% too narrow, by our tests."], "caution": "Some of these results are doubtful; see the notes after them.", "values": {"stable_charges": null, "transition_levels": null, "formation_energy_with_fermi_level_at_valence_band_top_eV": null, "formation_energy_with_fermi_level_in_mid_gap_eV": null}, "structure": {"cell": {"a": 5.311, "b": 7.357, "c": 7.595, "alpha": 102.57, "beta": 92.5, "gamma": 94.11}, "sites": [["Ba", "2i", 0.2018, 0.2765, 0.4317], ["Zn", "2i", 0.2007, 0.1119, 0.8946], ["P", "2i", 0.2972, 0.7689, 0.2855], ["P", "2i", 0.2949, 0.6887, 0.8998], ["O", "2i", 0.0677, 0.8857, 0.2974], ["O", "2i", 0.1112, 0.8447, 0.9061], ["O", "2i", 0.2153, 0.5218, 0.7534], ["O", "2i", 0.2702, 0.6275, 0.0901], ["O", "2i", 0.2951, 0.6521, 0.426], ["O", "2i", 0.4315, 0.2311, 0.1031], ["O", "2i", 0.4559, 0.1087, 0.7033]], "relaxed_in": "r²SCAN", "starting_structure": "a measured one from the Crystallography Open Database"}, "ground_state": {"method": "r²SCAN", "program": "our DFT code", "energy_above_hull_meV_per_atom": 0, "magnetic_order": "none"}, "notes_on_the_results": {"notes": ["The band edges are HSE06's, by our DFT code, 6.5 eV apart. Aligned by the mean electrostatic potential, HSE06's valence-band top lies 0.87 eV below r²SCAN's, and its conduction-band bottom 0.40 eV above r²SCAN's, whose gap is 5.24 eV with the supercell's settings. Unless it is said below, a deep level stays put while those edges move, so its depth changes by that edge's shift.", "The defect's levels aren't settled, since at a charge of −1 and −4 a run didn't finish or didn't settle.", "The study goes on without counting those runs of the defect, so none of the numbers below is settled. As the Fermi level rises through the gap, the defect's charge goes from +1 to 0, then −3. (+1/0) lies 2.78 eV above the valence-band top and 3.73 eV below the conduction-band bottom. (0/−3) lies 6.40 eV above the valence-band top and 0.11 eV below the conduction-band bottom. It takes more than one electron at once (negative U), and there the charge −1 lies 0.64 eV higher and −2 lies 1.37 eV higher.", "At a charge of 0, with four unpaired electrons and 94% of the atoms' spin on one Fe, it has 5 O at 1.98 to 2.23 Å, where Zn had 5 O at 1.96 to 2.28 Å. At a charge of +1, with five unpaired electrons and 86% of the atoms' spin on one Fe, it has 5 O at 1.92 to 2.12 Å, where Zn had 5 O at 1.96 to 2.28 Å. At a charge of −3, with three unpaired electrons and 90% of the atoms' spin on one Fe, it has 3 O at 1.86 to 2.15 Å and 1 P at 2.16 Å, where Zn had 5 O at 1.96 to 2.28 Å (of which 2 O are now 3.43 to 3.65 Å away), and lies 1.2 Å off the site, and 3 O atoms have moved 0.9 to 1.1 Å off their sites.", "Formation energy, not settled: −0.02 eV with the Fermi level in mid-gap (−2.80 eV at the valence-band top and −0.35 eV at the conduction-band bottom), under the conditions of growth that favour the defect most, with chemical potentials, counted from the elements at 0 K, of −0.71 eV for Fe and −1.45 eV for Zn, in equilibrium with solid BaFeP₂O₇ (structure by analogy). Where the energy is below zero, the defect would form until it had moved the Fermi level.", "At a charge of +1 the defect can capture an electron from the conduction-band bottom, which frees 3.73 eV. Its luminescence isn't settled, since its levels aren't, so these numbers are only for information. The atoms then move, by 2.8 amu^½ Å in mass-weighted distance, and give 1.12 eV to phonons, so the emission peaks at 2.60 eV. Of that relaxation, 0.44 eV is the correction for the cell's size, mostly for the ions' polarisation beyond it. The motion and its forces are only those within the cell. By the forces that set off that motion, the phonons' mean energy is 86 meV, and so the Huang–Rhys factor is 13. That makes the band 0.73 eV wide at half its height in the cold, and 0.76 eV at 300 K. The two states' parabolas cross 1.5 eV up, which is the classical barrier to capture without light. Any error in HSE06's gap passes into these energies.", "At a charge of −1, −2 and −4 at least one starting structure didn't settle, or rearranged the whole cell, and is left out. Where Fe has a partly filled d or f shell, its levels are less sure, since r²SCAN misplaces such a shell. At a charge of −2 a state with four unpaired electrons lay lowest in PBEsol, but had some of its charge in a band. So the one that was kept, with no unpaired electrons, may be an excited state, and that charge more stable than it seems. That near the conduction-band bottom, and at so high a charge, (0/−3) may not lie in the gap at all, given the error of the correction for the cell's size. (0/−3) lies inside r²SCAN's own conduction band, and is in the gap only if it really stays put while that edge moves to HSE06's."]}, "run_times": {"this_property": ["Our DFT code, r²SCAN single point (22 atoms, 36 k-points): 15 s on 4 vCPUs (AMD EPYC).", "Our DFT code, HSE06 single point with band energies (22 atoms, 24 k-points, bands at 1 k-point): 89 s on 16 vCPUs (AMD EPYC).", "Our DFT code, r²SCAN single point with band energies (22 atoms, 72 k-points, bands at 4 k-points): 10 s on 16 vCPUs (AMD EPYC).", "Our DFT code, r²SCAN DFPT Γ-point phonons, permittivity and Born charges with their ground state (22 atoms, 36 k-points, further k-points of its own for the field's response): 50 s on 16 vCPUs (AMD EPYC).", "pydefect, finite-size charge corrections, 38 runs: 2 to 4 s each on 4 vCPUs, summing to 1.8 min.", "Its runs, timed or not, include those on the perfect crystal, and any on an element, but not those behind its hull of competing phases."]}}